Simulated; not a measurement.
{"formula": "Y2Mn2GeSiC", "space_group": "Cm", "property": "Bader charges", "method": {"name": "r²SCAN, with Bader's analysis of the density", "program": "our DFT code", "known_error": "In our tests on over 100 crystals, our DFT code's and VASP's mean charges of an element differed by 0.01 e in the median, and by about 0.3 e at most, in perchlorates, where our DFT code's match a calculation with all the electrons."}, "notes": ["A Bader charge is not an oxidation state: in a salt it's usually smaller, and in an alloy it also counts how the atoms share the space.", "Our own script averages the atoms' charges, and gives any maximum of the density on a bond between two like atoms of a non-metal or metalloid to those atoms.", "Electrons between the atoms, as in an electride, count as an atom's unless the density has a maximum there.", "The remaining notes are on the crystal's structure and ground state.", "r²SCAN can give a metal moments that are too large, or that the real one lacks, and can choose the wrong order."], "structure": {"cell": {"a": 10.914, "b": 3.882, "c": 7.019, "beta": 127.49}, "sites": [["Y", "2a", 0, 0, 0], ["Y", "2a", 0.1318, 0, 0.5764], ["Mn", "2a", 0.3636, 0, 0.1991], ["Mn", "2a", 0.7651, 0, 0.3668], ["Ge", "2a", 0.4249, 0, 0.6135], ["Si", "2a", 0.7113, 0, 0.9688], ["C", "2a", 0.565, 0, 0.2863]], "relaxed_in": "r²SCAN", "starting_structure": "a calculated one from the Open Quantum Materials Database"}, "values": {"mean_charges_e": {"Y": 1.73, "Mn": 0.41, "Ge": -1.31, "Si": -1.16, "C": -1.8}, "mean_basin_volumes_Å3": {"Y": 15.0, "Mn": 13.3, "Ge": 23.7, "Si": 22.6, "C": 15.1}}, "ground_state": {"method": "r²SCAN", "program": "our DFT code", "energy_above_hull_meV_per_atom": 2, "magnetic_order": "ferrimagnetic"}, "run_times": {"this_property": ["Our DFT code, r²SCAN single point with Bader charges (7 atoms, 756 k-points, spin-polarised): 55 s on 16 vCPUs (AMD EPYC)."]}}